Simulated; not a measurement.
{"formula": "TiRuRhZn", "space_group": "F-43m", "property": "relaxed structure and formation energy", "method": {"name": "r²SCAN", "program": "dft", "known_error": "On alloys and other crystals with few anions or none in our tests, it missed measured formation enthalpies by 0.05 eV per atom and volumes by 1.5% on average. Its competing phases and elements may have used any of our builds. Put on one zero, their energies agreed within 0.13 meV per atom in nine of ten, but about one magnetic run in fifty ended in another state."}, "notes": ["A learned potential took the relaxation's first steps, and DFT finished it. No distortion of lower symmetry was looked for, except any that an order of spins or orbitals brings, so the crystal may be unstable against one.", "The hull is built from a list of measured and predicted phases of these elements, in the same method. Most of those were relaxed by a learned potential and then loosely by DFT, which in a few left the potential's cell as it was.", "In our tests the cohesive energies of 22 transition metals missed by 0.4 eV per atom on average, and a compound carries its elements' errors in proportion.", "The states at the Fermi level are averaged over about 0.1 eV.", "Our list of phases has no other structure of this formula, so none was compared."], "values": {"formation_energy_eV_per_atom": -0.623, "energy_above_hull_meV_per_atom": 52, "cohesive_energy_eV_per_atom": 5.1, "band_gap_eV": 0.0, "states_at_fermi_level_per_eV_per_atom": 0.69, "unenhanced_sommerfeld_coefficient_mJ_per_K2_per_mol_of_atoms": 1.64, "density_g_per_cm3": 9.51, "volume_Å3_per_atom": 13.85, "magnetic_order": "none", "dimensions_of_bonding": 3, "is_polar": false, "nearest_neighbours_Å": {"Rh–Zn": 2.62, "Ru–Zn": 2.62, "Ti–Ru": 2.62}, "neighbours": {"Ti": "4 Ru at 2.62 Å, 4 Rh at 2.62 Å and 6 Zn at 3.03 Å", "Ru": "4 Ti at 2.62 Å, 4 Zn at 2.62 Å and 6 Rh at 3.03 Å", "Rh": "4 Zn at 2.62 Å, 4 Ti at 2.62 Å and 6 Ru at 3.03 Å", "Zn": "4 Ru at 2.62 Å, 4 Rh at 2.62 Å and 6 Ti at 3.03 Å"}, "lowest_mixture_of_other_formulas": [{"formula": "TiRh3Zn2", "space_group": "Cmmm", "share_of_atoms": 0.409, "formation_energy_eV_per_atom": -0.743, "structure_is_from": "Alexandria"}, {"formula": "TiRu", "space_group": "Pm-3m", "share_of_atoms": 0.364, "formation_energy_eV_per_atom": -0.839, "structure_is_from": "the Materials Project"}, {"formula": "Rh2Zn5", "space_group": "Pbam", "share_of_atoms": 0.159, "formation_energy_eV_per_atom": -0.411, "structure_is_by_analogy": true}, {"formula": "Ru", "share_of_atoms": 0.068}], "energy_above_that_mixture_meV_per_atom": 52}, "structure": {"cell": {"a": 6.051}, "sites": [["Ti", "4a", 0, 0, 0], ["Ru", "4c", 0.25, 0.25, 0.25], ["Rh", "4d", 0.75, 0.75, 0.75], ["Zn", "4b", 0.5, 0.5, 0.5]], "relaxed_in": "r²SCAN", "before_relaxation": {"source": "a calculated one from the Alexandria database", "space_group": "F-43m", "cell": {"a": 6.102}, "sites": [["Ti", "4a", 0, 0, 0], ["Ru", "4c", 0.25, 0.25, 0.25], ["Rh", "4d", 0.75, 0.75, 0.75], ["Zn", "4b", 0.5, 0.5, 0.5]]}}, "notes_on_the_results": {"notes": ["The formation energy is relative to ω-Ti (lower in r²SCAN than its usual form), hcp Ru, fcc Rh and hcp Zn.", "No lower state came from starting with parallel or opposed spins."]}, "run_times": {"relaxation_and_ground_state": ["The learned potential PET-MAD, first guess at the structure, which DFT may not use (4 atoms): 12 s on 4 vCPUs (AMD EPYC).", "r²SCAN single point, 7 runs: from 7 s (4 atoms, 8×8×8 k-mesh, light settings) to 21 s (8 atoms, 256 k-points, spin-polarised, light settings) on 4 vCPUs (Intel Xeon), summing to 87 s.", "r²SCAN relaxation, 2 runs (4 atoms, 4 steps): 11 s (9×9×9 k-mesh) and 26 s (16×16×16 k-mesh) on 4 vCPUs (Intel Xeon).", "r²SCAN single point with band energies (4 atoms, 9×9×9 k-mesh, bands at 132 k-points): 14 s on 4 vCPUs (Intel Xeon).", "Together these used 10 vCPU-minutes."]}}